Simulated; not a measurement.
{"formula": "AgGaO2", "space_group": "R-3m", "property": "effective masses", "method": {"name": "r²SCAN without spin–orbit coupling or phonons, as the bare bands' conductivity masses, averaged over each edge's carriers at 300 K", "program": "The DFT code and BoltzTraP2 26.3.1"}, "notes": ["A carrier's mass is the harmonic mean over directions.", "The distance to the next band is the least at one k-point, among the states within 0.1 eV of the edge.", "Coordinates of k are in the reciprocal axes of the conventional cell.", "The remaining notes are on the crystal's structure and ground state.", "r²SCAN puts Cu's and Ag's filled d levels too high, so such a compound's gap is typically 0.8 to 1.5 eV too narrow, and can close."], "caution": "Some of these results are doubtful; see the notes after them.", "values": {"electron_mass_mₑ": 0.36, "electron_masses_by_direction_mₑ": {"in the ab plane": 0.48, "along c": 0.24}, "electron_density_of_states_mass_mₑ": 0.37, "effective_density_of_conduction_states_at_300_K_per_cm3": 5.7e+18, "conduction_bottom_at": "Γ", "distance_to_the_next_conduction_band_eV": 4.63, "hole_mass_mₑ": 0.98, "hole_masses_by_direction_mₑ": {"in the ab plane": 0.93, "along c": 1.1}, "hole_density_of_states_mass_mₑ": 5.2, "effective_density_of_valence_states_at_300_K_per_cm3": 3e+20, "valence_top_at": "zone-boundary point k = (0, 0.5, 1)", "distance_to_the_next_valence_band_eV": 0.93}, "structure": {"cell": {"a": 2.984, "c": 18.626}, "sites": [["Ag", "3a", 0, 0, 0], ["Ga", "3b", 0, 0, 0.5], ["O", "6c", 0, 0, 0.1128]], "relaxed_in": "r²SCAN", "starting_structure": "a calculated one from the Open Quantum Materials Database"}, "ground_state": {"method": "r²SCAN", "program": "dft", "energy_above_hull_meV_per_atom": 0, "magnetic_order": "none"}, "notes_on_the_results": {"notes": ["The gap of these bands, 1.10 eV, is well under HSE06's with spin–orbit coupling, 2.01, so a light band's mass is probably too light."], "on_the_method": {"known_error": "These bands' gap is far from HSE06's, which our tests don't cover, and a light band's mass can then be off by a factor of two or more."}}, "run_times": {"this_property": ["r²SCAN single point with band energies, 5 runs (4 atoms, 256 k-points): from 2 s (bands at 132 k-points) to 3 s (bands at 320 k-points) on 4 vCPUs (AMD EPYC), summing to 14 s.", "BoltzTraP2, band interpolation and Boltzmann transport (4 atoms, 2 bands, 643 irreducible k-points): 17 s on 4 vCPUs (AMD EPYC).", "Together these used 2.1 vCPU-minutes."]}}